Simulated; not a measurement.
{"formula": "BaAsSe2", "space_group": "C2", "property": "Seebeck coefficient against doping and temperature", "of": {"carriers": "electrons"}, "method": {"name": "Boltzmann equation at a constant relaxation time, on r²SCAN's bands with spin–orbit coupling and without rVV10", "program": "The DFT code and BoltzTraP2 26.3.1", "known_error": "In our only tests with gaps over 1 eV in r²SCAN, on three oxides and TiCoSb, whose gaps reach 2.2 eV, it fell short of all 14 measured coefficients, typically by a third."}, "notes": ["BoltzTraP2 interpolated the bands from 524 k-points that symmetry leaves distinct, and misses further points near the edges by about 2 meV.", "Each mass is that of one parabolic band with as many electrons and the same conductivity or Seebeck coefficient.", "The values without an axis are for grains of all orientations side by side. In so low a symmetry the axes are the conductivity's principal ones, which are found anew at each doping and temperature.", "While one sign of carrier conducts, the coefficient depends on how the relaxation time changes with energy, and not on its length. The second set of values has scattering in proportion to the density of states, which in doped crystals missed measurements by more, nearly always falling short, and sometimes had the wrong sign.", "The highest power factor is sought among the dopings of 10¹⁷ to 10²¹ per cm³ that give the coefficient the carriers' own sign, and leave the Fermi level within 0.5 eV of the gap.", "Doping only moves the Fermi level in the static crystal's bands, which is crude at 10²¹ per cm³. Phonon drag and polarons are left out, and whether the crystal can be so doped or so heated isn't calculated.", "The remaining notes are on the crystal's structure and ground state.", "The gap in r²SCAN+rVV10 is typically 20 to 30% too narrow, by our tests."], "values": {"net_doping_per_cm3": [1e+18, 1e+19, 1e+20, 1e+21], "seebeck_coefficient_microvolt_per_K": {"300 K": [-462, -268, -104, -33], "600 K": [-560, -363, -180, -61], "900 K": [-620, -423, -234, -84]}, "seebeck_coefficient_with_scattering_by_density_of_states_microvolt_per_K": {"300 K": [-406, -214, -61, -4], "600 K": [-495, -298, -117, -13], "900 K": [-549, -352, -162, -29]}, "seebeck_coefficient_by_axis_microvolt_per_K": {"best conducting": {"300 K": [-459, -265, -100, -45], "600 K": [-551, -354, -170, -77], "900 K": [-605, -408, -217, -101]}, "second": {"300 K": [-467, -273, -111, -20], "600 K": [-573, -376, -195, -42], "900 K": [-640, -443, -254, -64]}, "third": {"300 K": [-460, -266, -102, -22], "600 K": [-553, -356, -172, -49], "900 K": [-609, -412, -222, -76]}}, "conductivity_over_relaxation_time_1e18_per_ohm_m_s": {"300 K": [0.067, 0.66, 6.1, 38], "600 K": [0.059, 0.58, 5.5, 36], "900 K": [0.051, 0.5, 4.8, 34]}, "conductivity_over_relaxation_time_by_axis_1e18_per_ohm_m_s": {"best conducting": {"300 K": [0.11, 1.1, 9.6, 58], "600 K": [0.092, 0.91, 8.3, 56], "900 K": [0.075, 0.74, 6.9, 53]}, "second": {"300 K": [0.073, 0.72, 6.9, 48], "600 K": [0.068, 0.68, 6.6, 44], "900 K": [0.063, 0.63, 6.2, 40]}, "third": {"300 K": [0.019, 0.19, 1.7, 8.6], "600 K": [0.016, 0.16, 1.5, 8.2], "900 K": [0.013, 0.13, 1.2, 7.7]}}, "undoped_seebeck_coefficient_microvolt_per_K": {"900 K": -464}, "undoped_seebeck_coefficient_with_scattering_by_density_of_states_microvolt_per_K": {"900 K": -756}, "undoped_seebeck_coefficient_by_axis_microvolt_per_K": {"best conducting": {"900 K": -374}, "second": {"900 K": -688}, "third": {"900 K": -142}}, "undoped_conductivity_over_relaxation_time_1e18_per_ohm_m_s": {"900 K": 0.0019}, "undoped_conductivity_over_relaxation_time_by_axis_1e18_per_ohm_m_s": {"best conducting": {"900 K": 0.0029}, "second": {"900 K": 0.002}, "third": {"900 K": 0.00061}}, "undoped_carriers_of_each_sign_per_cm3": {"900 K": 2.8e+16}, "fermi_level_above_the_conduction_band_bottom_eV": {"300 K": [-0.07, -0.01, 0.09, 0.32], "600 K": [-0.21, -0.09, 0.06, 0.31], "900 K": [-0.37, -0.19, 0.01, 0.29]}, "conductivity_mass_in_electron_masses": {"300 K": [0.42, 0.42, 0.46, 0.74], "600 K": [0.48, 0.48, 0.52, 0.78], "900 K": [0.56, 0.56, 0.59, 0.83]}, "seebeck_mass_in_electron_masses": {"300 K": [0.78, 0.79, 0.82, 1.1], "600 K": [0.84, 0.84, 0.87, 1.0], "900 K": [0.89, 0.9, 0.92, 0.98]}, "highest_power_factor_over_relaxation_time_1e10_W_per_m_K2_s": {"300 K": 6.8, "600 K": 19, "900 K": 31}, "doping_at_that_power_factor_per_cm3": {"300 K": 6e+19, "600 K": 2e+20, "900 K": 3e+20}, "seebeck_coefficient_at_that_power_factor_microvolt_per_K": {"300 K": -136, "600 K": -135, "900 K": -149}, "gap_of_these_bands_eV": 1.43}, "structure": {"cell": {"a": 12.463, "b": 6.481, "c": 6.125, "beta": 91.24}, "sites": [["Ba", "4c", 0.1818, 0, 0.2499], ["As", "4c", 0.0172, 0.5357, 0.6987], ["Se", "4c", 0.0799, 0.879, 0.7483], ["Se", "4c", 0.1743, 0.5029, 0.2437]], "relaxed_in": "r²SCAN+rVV10", "starting_structure": "a calculated one from the Alexandria database"}, "ground_state": {"method": "r²SCAN+rVV10", "program": "dft", "energy_above_hull_meV_per_atom": 77, "magnetic_order": "none"}, "notes_on_the_results": {"notes": ["The bands have a gap of 1.43 eV, against a gap of 1.46 eV without spin–orbit coupling.", "Within 0.3 eV of their bottom, the conduction bands have minima at the zone-boundary point k = (0.5, 0.5, 0) (2 valleys). Here k is in the reciprocal axes of the conventional cell. Valleys with a barrier of under 15 meV between them count as one.", "The undoped values hang on the gap, and the coefficient above all on the assumption that electrons and holes have the same relaxation time. At 900 K they hold only for a perfect crystal, since a real one's defects can outnumber so few carriers. At 300 and 600 K the gap is too wide for the sums to give them."]}, "run_times": {"this_property": ["r²SCAN single point, 2 runs (8 atoms): 10 s (48 k-points) and 18 s (144 k-points) on 4 vCPUs (AMD EPYC).", "r²SCAN single point with band energies, 2 runs (8 atoms, 48 k-points): 26 s (bands at 55 k-points) and 41 s (bands at 92 k-points) on 4 vCPUs (AMD EPYC).", "r²SCAN+SOC single point with band energies, 3 runs (8 atoms, 48 k-points): from 34 s (bands at 46 k-points) to 2.5 min (bands at 263 k-points) on 16 vCPUs (Intel Xeon), summing to 5.3 min.", "BoltzTraP2, band interpolation and Boltzmann transport (8 atoms, 18 bands, 524 irreducible k-points): 4 s on 4 vCPUs (AMD EPYC).", "BoltzTraP2, band interpolation and search for valleys (8 atoms, 18 bands, 524 irreducible k-points): 2 s on 4 vCPUs (AMD EPYC).", "Together these used 91 vCPU-minutes."]}}